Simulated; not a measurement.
{"formula": "Mg2Au4ZnGe", "space_group": "R-3m", "property": "orbital make-up of the electronic states", "method": {"name": "r²SCAN, with Löwdin's projections of the states", "program": "our DFT code", "known_error": "In our tests on 61 crystals, our DFT code and VASP agreed within 0.05 eV on a centre and 1 point on a share nine times in ten, but another choice of orbitals often changes a share by 10 to 60% of itself, and typically moves a centre by 0.1 eV, or by 0.3 for an early metal's d and 0.7 for a metal's p."}, "notes": ["Our DFT code projects the states on free atoms' orbitals, made orthogonal by Löwdin's method, and our own script averages over energy, so counts and shares are approximate.", "A shell's centre is the mean energy of the middle 80% of its filled states, over all its element's atoms, and its marks are the means around their 10% and 90% points. Its count includes its share of the bonds, so a formally empty shell has one too.", "In our tests against measurement (in arXiv:1505.05245 and arXiv:2007.11150), r²SCAN put the d states of Zn and Cd 1.6 to 3.2 eV too high.", "Energies are from the Fermi level, and states are counted down to −12 eV, or −17 for Zn 3d, Ge 4s and Ge 4p. A shell may have gaps between its marks, so its centre is a mean and needn't be a level. Weight in a distant band can pull a mark far out, and the centre too.", "Densities of states are of both spins, and are converged to about 5%, except beside narrow peaks and in dips. Those at the Fermi level are averaged over about 0.1 eV, so beside a steep edge they take in its tail.", "These states are calculated without spin–orbit coupling, which would split Au 5d."], "caution": "Some of these results are doubtful; see the notes after them.", "values": {"filled_shells": {"Au 5d": {"electrons_per_atom": 9.8, "centre_eV": -5.09, "lower_mark_eV": -6.4, "upper_mark_eV": -3.7}, "Zn 3d": {"electrons_per_atom": 10.0, "centre_eV": -7.8, "lower_mark_eV": -7.9, "upper_mark_eV": -6.8}, "Ge 4s": {"electrons_per_atom": 1.8, "centre_eV": -8.31, "lower_mark_eV": -10.8, "upper_mark_eV": -1.9}, "Ge 4p": {"electrons_per_atom": 3.3, "centre_eV": -3.94, "lower_mark_eV": -7.2, "upper_mark_eV": -0.8}}, "states_at_the_fermi_level_per_eV_per_atom": 0.28, "mean_states_per_eV_per_atom_in_ranges_from_the_fermi_level": {"−1.5 to 0 eV": 0.26, "−0.3 to 0 eV": 0.28, "0 to 0.3 eV": 0.26, "0 to 1.5 eV": 0.28}, "shares_at_the_fermi_level_percent": {"Ge 4p": 19, "Au 5d": 11, "Ge 4s": 4, "the rest": 66}, "states_at_the_fermi_level_per_eV_per_atom_of_its_element": {"Au 5d": 0.062, "Zn 3d": 0.007, "Ge 4s": 0.084, "Ge 4p": 0.43}}, "structure": {"cell": {"a": 4.577, "c": 22.649}, "sites": [["Mg", "6c", 0, 0, 0.249], ["Au", "6c", 0, 0, 0.1207], ["Au", "6c", 0, 0, 0.37], ["Zn", "3a", 0, 0, 0], ["Ge", "3b", 0, 0, 0.5]], "relaxed_in": "r²SCAN", "starting_structure": "a calculated one from the Alexandria database"}, "ground_state": {"method": "r²SCAN", "program": "our DFT code", "energy_above_hull_meV_per_atom": 85, "magnetic_order": "none"}, "notes_on_the_results": {"notes": ["Within 1.5 eV of the Fermi level the density of states, per eV and atom and averaged over about 0.1 eV, is highest (0.38) at +1.45 eV. Within 1.5 eV of the Fermi level it is lowest (0.20) at +0.45 eV.", "The rest of the states lies in shells that aren't named, such as most elements' outer s, or in no orbital, as between the atoms. At the Fermi level it is so large that the named shells are a poor description. Most metals' empty p shells aren't projected on, so their neighbours' counts and shares take in part of that weight."]}, "run_times": {"this_property": ["Our DFT code, r²SCAN single point with density of states (8 atoms, 9×9×9 k-mesh, 17×17×17 k-mesh for the density of states): 24 s on 16 vCPUs (AMD EPYC)."]}}